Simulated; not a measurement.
{"formula": "NiSeO2", "space_group": "P1", "property": "electric field gradients and quadrupole couplings", "method": {"name": "r²SCAN+U (U = 2.4 eV on Ni)", "program": "our DFT code", "known_error": "In our tests on 74 crystals, none a known magnet or with a U, 83 quadrupole couplings lay typically 10% from the measured ones, but small ones can be far off, and in four salts with nearly degenerate d orbitals Fe's Mössbauer splittings were mostly 1.6 to 3 times too large."}, "notes": ["The gradients are for atoms at rest. Vzz is the tensor's principal value of largest size. A coupling is the size of eQVzz/h, for the isotope's tabulated quadrupole moment Q (Stone, IAEA, INDC(NDS)-0833, 2021). A site's number counts its element's sites in the structure's order.", "The gradients are those of the magnetic state, whose order, uneven filling of the orbitals or slight distortion can give a site a gradient or an asymmetry that the structure's symmetry forbids. Where it makes a site's atoms differ, the largest is given. An NQR line leaves out the hyperfine field of that order, which would split it.", "The remaining notes are on the crystal's structure and ground state.", "In our tests on oxides of divalent Mn or Ni, the gap in r²SCAN with a U was mostly too narrow, by up to 1.8 eV.", "r²SCAN+U can choose the wrong magnetic order, or give one to a crystal that really has none."], "caution": "Some of these results are doubtful; see the notes after them.", "structure": {"cell": {"a": 3.551, "b": 5.458, "c": 7.013, "alpha": 82.56, "beta": 62.29, "gamma": 94.15}, "sites": [["Ni", "1a", 0, 0, 0], ["Ni", "1a", 0.5244, 0.3793, 0.4029], ["Se", "1a", 0.2404, 0.8917, 0.2679], ["Se", "1a", 0.8688, 0.4967, 0.859], ["O", "1a", 0.1924, 0.2857, 0.7199], ["O", "1a", 0.2106, 0.7567, 0.8008], ["O", "1a", 0.0571, 0.5617, 0.3913], ["O", "1a", 0.8372, 0.3341, 0.1015]], "relaxed_in": "r²SCAN+U (U = 2.4 eV on Ni)", "starting_structure": "a calculated one from the Alexandria database"}, "values": {"sites": {"Ni1": {"Vzz_1e21_V_per_m2": -2.5, "asymmetry": 0.9, "isotope": "61Ni", "quadrupole_coupling_size_MHz": 9.79, "highest_NQR_line_MHz": 5.52}, "Ni2": {"Vzz_1e21_V_per_m2": -11.5, "asymmetry": 0.15, "isotope": "61Ni", "quadrupole_coupling_size_MHz": 45.2, "highest_NQR_line_MHz": 22.7}, "Se1": {"Vzz_1e21_V_per_m2": 65.0, "asymmetry": 0.14}, "Se2": {"Vzz_1e21_V_per_m2": -35.1, "asymmetry": 0.2}, "O1": {"Vzz_1e21_V_per_m2": 12.8, "asymmetry": 0.72, "Vzz_axis": "towards a neighbouring Se", "isotope": "17O", "quadrupole_coupling_size_MHz": 7.92, "highest_NQR_line_MHz": 2.19}, "O2": {"Vzz_1e21_V_per_m2": 13.1, "asymmetry": 0.63, "Vzz_axis": "towards a neighbouring Se", "isotope": "17O", "quadrupole_coupling_size_MHz": 8.1, "highest_NQR_line_MHz": 2.28}, "O3": {"Vzz_1e21_V_per_m2": 16.1, "asymmetry": 0.84, "Vzz_axis": "towards a neighbouring Se", "isotope": "17O", "quadrupole_coupling_size_MHz": 9.97, "highest_NQR_line_MHz": 2.71}, "O4": {"Vzz_1e21_V_per_m2": 12.2, "asymmetry": 0.67, "Vzz_axis": "towards a neighbouring Se", "isotope": "17O", "quadrupole_coupling_size_MHz": 7.56, "highest_NQR_line_MHz": 2.11}}}, "ground_state": {"method": "r²SCAN+U", "program": "our DFT code", "energy_above_hull_meV_per_atom": 266, "magnetic_order": "antiferromagnetic"}, "notes_on_the_results": {"notes": ["By Löwdin's projections, O1's p orbital along the axis of Vzz holds 1.43 electrons, and the two across it 1.81 each on average; O2's p orbital along the axis of Vzz holds 1.42 electrons, and the two across it 1.78 each on average; O3's p orbital along the axis of Vzz holds 1.38 electrons, and the two across it 1.82 each on average. These counts move charge from anions to cations, so they compare only between sites with like neighbours, and to about 0.03 electron. In our tests such counts followed large changes of a gradient, but not always those of about 10%.", "The gradient at Ni1 and Ni2 is less sure than the known error says. In our repeats of gradients over 0.3 × 10²¹ V/m² that passed our other checks, our DFT code's and VASP's sizes differed by over a quarter at 17 of 48 sites of Ni and 12 of 44 of Ir, against 4% of all others.", "Where the asymmetry is near 1, Vzz's sign and axis say little.", "The remaining notes are on the crystal's structure and ground state.", "The crystal's relaxation moved far from the starting structure.", "Started from a learned potential's guess instead, DFT relaxes the crystal into another form, with space group P1 and 15.11 Å³ per atom, which is 7 meV per atom lower, and which the energy above the hull doesn't count.", "The electrons with a U may settle in several states, and this is the lowest that a search found in this cell."]}, "run_times": {"this_property": ["Our DFT code, r²SCAN+U single point with electric field gradients (16 atoms, 180 k-points, spin-polarised): 59 s on 16 vCPUs (AMD EPYC).", "Our DFT code, r²SCAN+U single point (16 atoms, 180 k-points, spin-polarised): 74 s on 16 vCPUs (AMD EPYC).", "Together these used 35 vCPU-minutes."]}}